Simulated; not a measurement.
{"fragment": "Ta(HF)(NH)F4", "formula": "TaH2NF5", "face": "ε-TaN(10-11)", "about": "Part of a network of reactions for the thermal atomic layer deposition of TaN on itself. The slab was cut from the crystal at rev-vdW-DF2's lattice (a = 5.210, c = 2.913 Å), and is 9.2 Å thick, with its lowest 58% of atoms held and N outermost. In rev-vdW-DF2 it had the lowest surface energy of 12 endings with the film's own formula, of 4 low-index faces that aren't polar, each in its smallest cell. In rev-vdW-DF2's tests of this slab with Cl, CO and an adatom, a finer k-mesh than the energies' moved an energy of adsorption by up to 0.02 eV (0.7%), a wider cell (where the site was the same) by 0.006 eV (0.3%), and more held layers by 0.03 eV (1.1%), where the percentages are of those energies' mean size. Vibrations are taken on a rigid slab, so by the reduced mass the stretch of a bond to one of its N, other than H's, can be a quarter or more too low. The film is taken to be this form of the crystal, though it may grow in another, or be amorphous.", "method": "Plane-wave PAW DFT. rev-vdW-DF2 made the structures and vibrations, from starts that learned potentials proposed, and r²SCAN+rVV10, optB88-vdW and RPBE are single points on those structures. optB88-vdW is close kin to rev-vdW-DF2, so their agreement shows little, and RPBE has no dispersion, so it binds large fragments too weakly. A star marks what is adsorbed. Each fragment is alone in its cell on a clean face, where a film that grows is crowded and rough. Energies are electronic, with no zero-point energy unless they say so. The slab is Ta48N48, with its lowest 56 atoms held, in a cell of 1.12 nm² by 27.5 Å, with a dipole correction. Its k-mesh is 2×2 shifted for structures and 3×3 shifted for energies, which are extrapolated from a Gaussian smearing of 0.2 eV. Each energy had a search for lower electronic states. rev-vdW-DF2's also tested for a magnet, and the other methods have spin only where it found one. Free molecules and solids were relaxed in rev-vdW-DF2 too, in cells and meshes of their own, and each method has one cutoff for them and the slab. Atoms count as bonded within 1.22 times the sum of their covalent radii plus 0.1 Å, and hollows of different stacking aren't told apart. Wavenumbers are with the slab held still, so by the reduced mass the stretch of a bond to one of its atoms is too low, by up to about half where that atom is much the lighter.", "search": "The learned potential PET-MAD relaxed 112 starts, which were made by docking it at random sites. It then tried 96 changes to the lowest. Another learned potential relaxed 144 more starts. DFT relaxed 3 of the proposed structures.", "known_errors": ["Against 9 binding energies of H, O and small molecules on Ru, Rh and Ir, derived from measurements, the mean absolute error was 0.33 eV (29% of the mean size) in rev-vdW-DF2, 0.49 (43%) in r²SCAN+rVV10, 0.33 (29%) in optB88-vdW and 0.29 (25%) in RPBE. In rev-vdW-DF2, all of them were too strong. RPBE's error is mostly that of NH₃ and two alkanes, which it binds too weakly or not at all. In rev-vdW-DF2, 7 differences between them of over 0.2 eV (0.61 on average) were 25% off, and 100% had the right sign. So rev-vdW-DF2 missed our pass mark (0.2 eV and 25%, with differences under 50% off and 85% right in sign). Trends between faces are barely tested. No measured case had a halogen, a precursor or a large ligand, or was on Mo or a compound.", "In all 26 whole reactions that were checked against tabulated enthalpies (of metal halides, carbonyls and RuO₄), all four methods put the way from the gaseous precursor to the film too far uphill, by a mean 1.6 to 1.9 eV a molecule (47% to 57% of the mean size). Their spread doesn't show this error, and how it's shared among the steps is unknown.", "A random 75 early fragments were searched again, about three times as hard and from another seed. In rev-vdW-DF2 that found a state over 0.1 eV lower (3% of a mean formation energy) in 6 of them, by at most 0.8 eV. The larger ones among them had had about 50 to 65 starts on PET-MAD, where later ones have 112."], "first_starts_that_became_something_else_on_PET-MAD": {"Ta(NH)F5* + H*": 20, "Ta(NH)F4* + F* + H*": 13, "Ta(HF)(NH)F3* + F*": 12, "Ta(NH)F3* + HF* + F*": 11, "others": 39}, "formation_energy_eV": {"reaction": "Ta(solid) + 5 HF(g) + NH3(g) → Ta(HF)(NH)F4* + 3 H2(g)", "rev-vdW-DF2": -8.83, "r²SCAN+rVV10": -9.73, "optB88-vdW": -9.37, "RPBE": -7.0, "range": "2.73 eV, 31% of their mean size (0.90 eV without RPBE)", "signs": "agree"}, "in_rev-vdW-DF2": {"bonded": "Ta to 1 N and 2 Ta; F to 1 Ta (×2); N to 2 Ta", "bonds_to_the_slab_Å": {"Ta1–N(s)": [2.08], "Ta1–Ta(s)": [3.0, 3.0], "F5–Ta(s)": [2.15], "F7–Ta(s)": [2.05], "N8–Ta(s)": [2.12, 2.24]}, "own_bonds_Å": {"F2–H3": 0.95, "Ta1–F4": 1.94, "Ta1–F5": 2.16, "Ta1–F6": 1.9, "Ta1–F7": 2.09, "Ta1–N8": 2.03, "N8–H9": 1.03}, "bader_charge_e": -1.13, "bader_charges_e": {"Ta1": 2.68, "F2": -0.72, "H3": 0.72, "F4": -0.68, "F5": -0.74, "F6": -0.66, "F7": -0.7, "N8": -1.42, "H9": 0.38}, "work_function_eV": {"clean": 4.28, "with_it": 4.87}, "d_band_centre_of_the_bonded_atoms_when_clean_eV": 0.9, "largest_move_of_a_slab_atom_Å": 0.16, "wavenumbers_cm-1": "49 63 74 95 120 135 151 175 192 224 241 256 314 344 368 389 444 458 477 538 591 645 703 835 1040 3279 3638", "poses_and_their_eV_above_it_on_the_structures_mesh": [["Ta to 1 N and 2 Ta; F to 1 Ta (×2); N to 2 Ta", 0.0], ["Ta to 1 N and 3 Ta; F to 1 Ta (×2); N to 2 Ta", 0.25]], "structure_Å": "Ta1 0.00 0.00 1.62; F2 0.93 -2.00 3.23; H3 0.37 -1.52 3.83; F4 -0.69 -0.05 3.43; F5 -2.03 0.63 1.25; F6 1.65 0.52 2.42; F7 -1.08 -1.79 1.44; N8 0.22 1.77 0.66; H9 1.05 2.17 1.12; Ta(s) 0.69 0.67 -1.23; Ta(s) -0.61 -1.98 -0.55; N(s) 1.12 -0.97 0.16; Ta(s) -2.77 0.60 -0.76; Ta(s) -0.60 3.33 -0.52"}, "doubts": ["Some of these results are doubtful; see the notes after them."], "notes_on_the_results": {"doubts": ["It is 0.25 eV higher in rev-vdW-DF2 in the lowest pose found with no bond past the usual limit.", "In DFT 1 of its 3 starts didn't stay whole, and the lowest of those became Ta(NH)F3* + HF* + F*, so this minimum may be a high and short-lived one, whose energy is no guide to how strongly the face binds it."]}, "run_times": ["a search for a fragment's poses with the learned potential PET-MAD (105 atoms): 874 s on 16 vCPUs (Intel Xeon).", "relaxations with a learned potential, and not DFT (105 atoms): 43 s on one shared H100.", "rev-vdW-DF2 relaxation of a slab, 4 runs (96 to 105 atoms): 72 to 778 s each on 16 vCPUs (AMD EPYC).", "rev-vdW-DF2 single point on a slab, with a search for lower electronic states, 3 runs (96 to 105 atoms): 88 to 1,082 s each on 16 vCPUs (AMD EPYC, Intel Xeon).", "r²SCAN+rVV10 single point on a slab, with a search for lower electronic states, 2 runs (96 to 105 atoms): 254 to 280 s each on 16 vCPUs (AMD EPYC).", "optB88-vdW single point on a slab, with a search for lower electronic states, 2 runs (96 to 105 atoms): 127 to 169 s each on 16 vCPUs (AMD EPYC, Intel Xeon).", "RPBE single point on a slab, with a search for lower electronic states, 2 runs (96 to 105 atoms): 91 to 103 s each on 16 vCPUs (AMD EPYC, Intel Xeon).", "rev-vdW-DF2 force constants of an adsorbate by finite differences in the DFT code, 2 runs (105 atoms): 934 to 1,544 s each on 16 vCPUs (AMD EPYC, Intel Xeon)."]}